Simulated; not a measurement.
{"formula": "ErZn2", "space_group": "Imma", "property": "surface energy and work function", "of": {"face": "(0 0 1)", "termination": "2 Zn, with Er at 1.04 Å beneath it as cut"}, "method": {"name": "r²SCAN on a slab", "program": "our DFT code", "known_error": "In our r²SCAN tests, work functions were 0.2 eV too low on average and up to 0.7 (37 faces of 16 crystals), and five elements' mean surface energies within 21% of measurement; compounds' are untested."}, "notes": ["The surface stress is rough: in our test on one face of a metal, it went from 0.8 to 1.9 N/m with the mesh and the thickness.", "The cut breaks 26.2 Er–Zn (3.06 to 3.07 Å) and 13.1 Zn–Zn (2.53 Å) bonds per nm², for the two new faces together.", "The slab is bare and stoichiometric. A learned potential (PET-OMat) chose its cut and starting positions, from which r²SCAN relaxed it. A reconstruction may have been missed, and no other thickness was tried.", "The remaining notes are on the crystal's structure and ground state.", "Er is calculated as trivalent, with its 4f electrons held in the core, so their moment and levels are left out. Its PAW file is pslibrary's, regenerated with an added f projector that was set by agreement with VASP."], "caution": "The crystal's structure or ground state is in some doubt; see the notes after the results.", "values": {"surface_energy_J_per_m2": 1.56, "work_function_eV": 4.16, "tensile_surface_stress_averaged_over_directions_N_per_m": 0.2, "outer_atoms_move_out_from_slab_middle_A": {"Zn": -0.12}}, "structure": {"cell": {"a": 4.389, "b": 6.957, "c": 7.489}, "sites": [["Er", "4e", 0, 0.25, 0.0277], ["Zn", "8h", 0, 0.0415, 0.666]], "relaxed_in": "r²SCAN", "starting_structure": "a calculated one from the Materials Project", "slab": {"atoms": 24, "thickness_A": 15.0, "surface_cell": {"a": 4.39, "b": 6.96, "gamma": 90.0}}}, "ground_state": {"method": "r²SCAN", "program": "our DFT code", "energy_above_hull_meV_per_atom": 0, "magnetic_order_without_4f_moments": "none"}, "notes_on_the_results": {"notes": ["The remaining notes are on the crystal's structure and ground state.", "Learned potentials relaxed some other structures of this formula and put them higher, and DFT didn't calculate them, so one may still be lower."]}, "run_times": {"this_property": ["The learned potential PET-OMat, first guess at the structure, which DFT may not use (6 atoms): 7 s on 4 vCPUs (Intel Xeon).", "The learned potential PET-OMat, screening and relaxations of candidate slabs, 3 runs (at most 112 atoms): from 34 s (1 face) to 3.8 min (12 faces) on 16 vCPUs (AMD EPYC), summing to 5.5 min.", "Our DFT code, r²SCAN relaxation in a fixed cell, 4 runs (cell with vacuum): from 25 s (18 atoms, 81 k-points, 5 steps) to 37 s (24 atoms, 49 k-points, 4 steps) on 16 vCPUs (AMD EPYC), summing to 2.0 min.", "Our DFT code, r²SCAN single point, 7 runs: from 16 s (6 atoms, 1,800 k-points) to 61 s (24 atoms, 100 k-points, cell with vacuum) on 16 vCPUs (AMD EPYC), summing to 3.5 min.", "Together these used 3.0 vCPU-hours.", "These runs were for 4 cuts of its faces together."]}}